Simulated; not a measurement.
{"step": "Al(acac)I2* → Al(acac)I* + I*", "abbreviations": {"acac": "acetylacetonate, C5H7O2"}, "face": "RhAl(110)", "about": "Part of a network of reactions for the thermal atomic layer deposition of RhAl on itself. The slab was cut from the crystal at rev-vdW-DF2's lattice (a = 2.990 Å), and is 6.4 Å thick, with its lowest 50% of atoms held and Al and Rh outermost. In rev-vdW-DF2 it had the lowest surface energy of 8 endings of 5 low-index faces that aren't polar, each in its smallest cell, at chemical potentials midway between those of the film's equilibria with its two neighbouring solids. In rev-vdW-DF2's tests of this slab with Cl, CO and an adatom, a finer k-mesh than the energies' moved an energy of adsorption by up to 0.04 eV (2.3%), a wider cell (where the site was the same) by 0.009 eV (0.5%), and more held layers by 0.06 eV (3.7%), where the percentages are of those energies' mean size.", "method": "Plane-wave PAW DFT in our DFT code. rev-vdW-DF2 made the structures and vibrations, from starts that learned potentials proposed, and r²SCAN+rVV10, optB88-vdW and RPBE are single points on those structures. optB88-vdW is close kin to rev-vdW-DF2, so their agreement shows little, and RPBE has no dispersion, so it binds large fragments too weakly. A star marks what is adsorbed. Each fragment is alone in its cell on a clean face, where a film that grows is crowded and rough. Energies are electronic, with no zero-point energy unless they say so. The slab is Al56Rh56, with its lowest 56 atoms held, in a cell of 1.77 nm² by 27.5 Å, with a dipole correction. Its k-mesh is 2×2 shifted for structures and 2×2 shifted for energies, which are extrapolated from a Gaussian smearing of 0.2 eV. Each energy had a search for lower electronic states. rev-vdW-DF2's also tested for a magnet, and the other methods have spin only where it found one. Wavenumbers are with the slab held still, so by the reduced mass the stretch of a bond to one of its atoms is too low, by up to about half where that atom is much the lighter. Reactants and products are each at their lowest found, and apart, from runs that aren't among those timed here. Free molecules and solids were relaxed in rev-vdW-DF2 too, in cells and meshes of their own, and each method has one cutoff for them and the slab. Atoms count as bonded within 1.22 times the sum of their covalent radii plus 0.1 Å, and hollows of different stacking aren't told apart.", "search": "The learned potential PET-MAD began 18 scans and 40 guesses with the bonds half made, and refined the lowest, which it also tried at 24 other places. Another learned potential climbed from 32 copies of the lowest tops. DFT tried 4 of the lowest paths, and a lower one may exist. Moves between sites and conformers are taken to be faster than the step. One calculator jumped between all these structures, which is the likely cause of any warning on its trajectory's energy.", "known_errors": ["Against 15 barriers of small molecules on Ru, Rh, Ir and NiAl, derived from measurements (three are those of functionals that match molecular beams, one of them RPBE), the mean absolute error was 0.41 eV (46% of the mean size) in rev-vdW-DF2, 0.50 (55%) in r²SCAN+rVV10, 0.35 (39%) in optB88-vdW and 0.16 (18%) in RPBE. On average rev-vdW-DF2 put the 7 from the gas 0.56 eV (77%) too low, the 5 splittings on the surface 0.29 eV (31%) too low and the 3 recombinations 0.28 eV (22%) too high. In rev-vdW-DF2, 29 differences between them of over 0.2 eV (0.87 on average) were 58% off, and 86% had the right sign. So rev-vdW-DF2 missed our pass mark (0.2 eV and 25%, with differences under 50% off and 85% right in sign). RPBE met it. Trends between faces are barely tested. No measured case had a halogen, a precursor or a large ligand, or was on Mo or a silicide.", "In all 26 whole reactions that were checked against tabulated enthalpies (of metal halides, carbonyls and RuO₄), all four methods put the way from the gaseous precursor to the film too far uphill, by a mean 1.6 to 1.9 eV a molecule (47% to 57% of the mean size). Their spread doesn't show this error, and how it's shared among the steps is unknown.", "A random 162 steps were searched again on PET-MAD alone, about three times as hard and from another seed. In rev-vdW-DF2 its top was over 0.1 eV lower (about 14% of a typical barrier) in 24, and that much higher in 11. Only 10 of the lower ones were converged saddles that lead to the products, and those were at most 0.5 eV lower.", "As a test of the program alone, VASP made r²SCAN+rVV10 single points on the same structures for 1099 steps of smaller fragments without spin. Its barriers differed from our DFT code's by a mean 0.004 eV (0.6% of their mean size), and by at most 0.03."], "outcome": "The top is a saddle that was converged on DFT's forces, with a negative curvature along its mode. DFT relaxations from its two sides gave the structures before and after it. Those could stop at 0.05 eV/Å, so either may be a shelf and no true minimum.", "top_above_the_reactants_eV": {"rev-vdW-DF2": 0.14, "r²SCAN+rVV10": 0.2, "optB88-vdW": 0.11, "RPBE": 0.03, "range": "0.17 eV, 142% of their mean size (0.09 eV without RPBE)"}, "top_above_the_free_molecule_eV": {"rev-vdW-DF2": -2.95, "r²SCAN+rVV10": -3.25, "optB88-vdW": -2.88, "RPBE": -1.44, "range": "1.81 eV, 69% of their mean size (0.37 eV without RPBE)", "signs": "agree"}, "reaction_energy_eV": {"rev-vdW-DF2": -0.02, "r²SCAN+rVV10": 0.02, "optB88-vdW": -0.1, "RPBE": 0.01, "range": "0.12 eV, of values near zero (0.12 eV without RPBE)", "signs": "too near zero to tell"}, "rates": {"about": "By transition-state theory, at kT/h over the highest in free energy of the top and the two sides, with no tunnelling, diffusion or count of equivalent paths. Where two fragments meet, a constant is per site, and is to be multiplied by both coverages. The adsorbate's atoms vibrate harmonically on a rigid slab, with imaginary modes and those under 50 cm⁻¹ raised to that, which understates the entropy of what is loosely bound.", "°C": [200, 300, 400], "forward": {"rev-vdW-DF2_zero_point_change_to_the_top_eV": -0.01, "rev-vdW-DF2_prefactor_over_the_top_at_300_°C_per_s": "2.3e+12", "log10_rate_constant_per_s": {"rev-vdW-DF2": [10.9, 11.2, 11.4], "r²SCAN+rVV10": [10.3, 10.6, 10.9], "optB88-vdW": [11.3, 11.5, 11.6], "RPBE": [12.1, 12.2, 12.2], "range": [1.8, 1.6, 1.3], "range_without_RPBE": [1.0, 0.9, 0.7]}}, "backward": {"rev-vdW-DF2_zero_point_change_to_the_top_eV": 0.01, "rev-vdW-DF2_prefactor_over_the_top_at_300_°C_per_s": "2.4e+12", "log10_rate_constant_per_s": {"rev-vdW-DF2": [10.5, 10.8, 11.1], "r²SCAN+rVV10": [10.3, 10.7, 10.9], "optB88-vdW": [10.1, 10.5, 10.8], "RPBE": [12.1, 12.1, 12.2], "range": [2.0, 1.6, 1.4], "range_without_RPBE": [0.4, 0.3, 0.3]}}, "from_the_gas": {"about": "Of an ideal gas that is trapped at every collision, and then either leaves or takes this step, on 15 sites a nm².", "collisions_per_site_and_s_at_10_Pa": [4100.0, 3800.0, 3500.0], "log10_chance_per_collision": {"rev-vdW-DF2": [0.0, 0.0, 0.0], "r²SCAN+rVV10": [0.0, 0.0, 0.0], "optB88-vdW": [0.0, 0.0, 0.0], "RPBE": [0.0, 0.0, 0.0], "range": [0.0, 0.0, 0.0], "range_without_RPBE": [0.0, 0.0, 0.0]}}}, "in_rev-vdW-DF2": {"apart": {"Al(acac)I2*": "Al to 2 Al and 2 Rh; I to 1 Al and 2 Rh (×2)", "Al(acac)I*": "Al to 1 Rh; I to 1 Rh", "I*": "I to 1 Al and 2 Rh"}, "along_the_path": {"before": {"eV_against_the_top_on_the_structures_mesh": -0.13, "parting_Al1–I17_Å": 3.25, "bonded": "Al to 2 Al and 2 Rh; I to 1 Al and 2 Rh (×2)"}, "top": {"eV_against_the_top_on_the_structures_mesh": 0.0, "parting_Al1–I17_Å": 4.32, "bonded": "Al to 2 Al and 2 Rh; I to 1 Al and 2 Rh; I to 2 Al and 1 Rh"}, "after": {"eV_against_the_top_on_the_structures_mesh": -0.32, "parting_Al1–I17_Å": 5.73, "bonded": "Al to 2 Al and 2 Rh; I to 1 Al and 2 Rh (×2)"}}, "at_the_top": {"bonds_to_the_slab_Å": {"Al1–Rh(s)": [2.4, 2.56], "Al1–Al(s)": [2.94, 2.96], "I16–Rh(s)": [2.78, 2.85], "I16–Al(s)": [3.11], "I17–Rh(s)": [2.73], "I17–Al(s)": [3.13, 3.18]}, "own_bonds_Å": {"C2–C6": 1.49, "Al1–O7": 1.82, "C6–O7": 1.3, "C6–C8": 1.4, "C8–C10": 1.4, "C10–C11": 1.49, "Al1–O15": 1.82, "C10–O15": 1.29}, "bader_charge_e": 0.45, "bader_charges_e": {"Al1": 2.08, "C2": 0.02, "C6": 0.73, "O7": -1.32, "C8": -0.04, "C10": 0.73, "C11": 0.02, "O15": -1.32, "I16": -0.32, "I17": -0.41}, "work_function_eV": {"clean": 5.02, "with_it": 3.92}, "d_band_centre_of_the_bonded_atoms_when_clean_eV": -1.62, "largest_move_of_a_slab_atom_Å": 0.19, "wavenumbers_cm-1": "25i 13i 17 23 29 32 63 98 103 105 108 111 119 126 143 160 217 265 359 390 416 533 539 609 646 691 788 940 942 1004 1009 1018 1025 1175 1287 1341 1348 1363 1414 1416 1429 1432 1531 1534 2950 2953 3004 3007 3061 3061 3124", "structure_Å": "Al1 0.00 0.00 1.92; C2 -1.38 1.92 5.31; H3 -2.44 1.87 5.04; H4 -1.03 2.93 5.03; H5 -1.26 1.77 6.39; C6 -0.63 0.91 4.50; O7 -0.73 1.05 3.22; C8 0.12 -0.11 5.11; H9 0.16 -0.14 6.19; C10 0.84 -1.07 4.38; C11 1.65 -2.12 5.06; H12 1.61 -2.06 6.15; H13 2.70 -2.03 4.72; H14 1.31 -3.11 4.72; O15 0.84 -1.12 3.09; I16 -2.66 -2.06 2.33; I17 3.90 1.77 2.45; Al(s) 1.08 -1.89 -0.06; Al(s) -1.44 1.68 -0.04; Rh(s) 0.98 0.72 -0.15; Rh(s) -1.42 -0.97 0.02; Al(s) -1.36 -3.64 -0.02; Rh(s) -3.81 -2.65 -0.13; Al(s) 5.90 1.59 -0.01; Al(s) 3.46 -0.15 0.02; Rh(s) 3.40 2.52 -0.13"}}, "notes": ["Whatever has over nine atoms other than H is in a wider cell than the rest. Each energy is taken against its own cell's clean slab.", "No barrier was sought between the gas and its adsorbed state."], "doubts": ["Some of these results are doubtful; see the notes after them."], "notes_on_the_results": {"doubts": ["Al(acac)I* has a pose 0.22 eV lower in rev-vdW-DF2 that counts as broken, though its Al–I distance is only 3.52 Å, so its energy depends on where a bond is taken to end."]}, "run_times": ["a search for a fragment's poses with the learned potential PET-MAD (129 atoms): 1,272 s on 16 vCPUs (AMD EPYC).", "a search for a step's saddles with the learned potential PET-MAD (129 atoms): 982 s on 16 vCPUs (AMD EPYC).", "rev-vdW-DF2 search for a saddle and its ends in our DFT code, with the learned potential PET-MAD choosing the steps, 2 runs (129 atoms): 848 to 2,492 s each on 16 vCPUs (AMD EPYC).", "rev-vdW-DF2 relaxation of a slab in our DFT code (112 atoms): 67 s on 16 vCPUs (AMD EPYC).", "rev-vdW-DF2 single point on a slab in our DFT code, with a search for lower electronic states, 3 runs (112 to 129 atoms): 45 to 396 s each on 16 vCPUs (AMD EPYC).", "r²SCAN+rVV10 single point on a slab in our DFT code, with a search for lower electronic states, 2 runs (112 to 129 atoms): 139 to 223 s each on 16 vCPUs (AMD EPYC).", "optB88-vdW single point on a slab in our DFT code, with a search for lower electronic states, 2 runs (112 to 129 atoms): 38 to 197 s each on 16 vCPUs (AMD EPYC, Intel Xeon).", "RPBE single point on a slab in our DFT code, with a search for lower electronic states, 2 runs (112 to 129 atoms): 45 to 48 s each on 16 vCPUs (AMD EPYC).", "searches for saddles and their ends with a learned potential, and not DFT (129 atoms): 12 s on one shared H100.", "rev-vdW-DF2 force constants of an adsorbate by finite differences in our DFT code, 3 runs (129 atoms): 1,102 to 2,994 s each on 16 vCPUs (AMD EPYC, Intel Xeon)."]}